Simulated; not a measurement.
{"formula": "Sn3As4", "space_group": "C2/m", "property": "plasma frequency and Fermi velocity", "method": {"name": "r²SCAN+rVV10", "program": "The DFT code and BoltzTraP2 26.3.1", "known_error": "In our tests on 28 metals, its plasma frequencies missed the measured ones by 13% in the median and were mostly too high, most of all in the magnets Fe and FeSn, at 1.7 and 2.6 times the measured."}, "notes": ["BoltzTraP2 interpolated the bands from 914 irreducible k-points. The sums over the Fermi surface are at 300 K, without spin–orbit coupling. The plasma frequency is Drude's, unscreened. All electrons are taken to have one mean free path λ, which isn't calculated. Correlations that make electrons heavier are left out."], "caution": "The crystal's structure or ground state is in some doubt; see the notes after the results.", "values": {"plasma_frequency_eV": 4.51, "rms_fermi_velocity_1e5_m_per_s": 8.13, "resistivity_times_mean_free_path_1e-16_ohm_m2": 21.1, "lowest_plasma_frequency_eV": 2.05, "highest_plasma_frequency_eV": 5.8, "resistivity_times_mean_free_path_along_best_axis_1e-16_ohm_m2": 12.9, "resistivity_times_mean_free_path_along_worst_axis_1e-16_ohm_m2": 87.9}, "structure": {"cell": {"a": 14.667, "b": 3.991, "c": 6.812, "beta": 116.31}, "sites": [["Sn", "2a", 0, 0, 0], ["Sn", "4i", 0.3102, 0, 0.2674], ["As", "4i", 0.0722, 0, 0.465], ["As", "4i", 0.3529, 0, 0.9247]], "relaxed_in": "r²SCAN+rVV10", "starting_structure": "a calculated one from the Open Quantum Materials Database"}, "ground_state": {"method": "r²SCAN+rVV10", "program": "dft", "energy_above_hull_meV_per_atom": 70, "magnetic_order": "none"}, "notes_on_the_results": {"notes": ["The plasma frequency is 5.80 eV along b, 4.82 at 2° from the normal to the bc plane and 2.05 at 2° from c, with a root mean square of 4.51. On their own k-mesh, these sums have 0.30 states per eV and atom at the Fermi level.", "The resistivity times λ is 12.9 × 10⁻¹⁶ Ω m² along b, 18.9 at 2° from the normal to the bc plane and 87.9 at 2° from c, with a harmonic mean of 21.1.", "The remaining notes are on the crystal's structure and ground state.", "Another structure of this formula, one from the Materials Project in space group P-43m, lies 56 meV per atom below the crystal."]}, "run_times": {"this_property": ["r²SCAN+rVV10 single point with band energies, 5 runs (7 atoms, 240 k-points): from 7 s to 25 s (both of those: bands at 320 k-points) on 16 vCPUs, summing to 71 s.", "BoltzTraP2, band interpolation and Boltzmann transport, 3 runs (7 atoms): from 4 s (3 bands, 121 irreducible k-points) to 11 s (4 bands, 914 irreducible k-points) on 4 vCPUs (AMD EPYC), summing to 22 s.", "Together these used 20 vCPU-minutes."]}}